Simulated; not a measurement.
{"formula": "Y2VZnN", "space_group": "P4/mmm", "property": "plasma frequency and Fermi velocity", "method": {"name": "r²SCAN", "program": "The DFT code and BoltzTraP2 26.3.1", "known_error": "In our tests on 28 metals, its plasma frequencies missed the measured ones by 13% in the median and were mostly too high, most of all in the magnets Fe and FeSn, at 1.7 and 2.6 times the measured."}, "notes": ["BoltzTraP2 interpolated the bands from 210 irreducible k-points. The sums over the Fermi surface are at 300 K, without spin–orbit coupling. The plasma frequency is Drude's, unscreened. All electrons are taken to have one mean free path λ, which isn't calculated. Correlations that make electrons heavier are left out.", "These are the figures of the magnetic order that is given, and can change much with that order.", "The remaining notes are on the crystal's structure and ground state.", "r²SCAN can give a metal moments that are too large, or that the real one lacks, and can choose the wrong order."], "structure": {"cell": {"a": 4.91, "c": 3.871}, "sites": [["Y", "2e", 0, 0.5, 0.5], ["V", "1a", 0, 0, 0], ["Zn", "1c", 0.5, 0.5, 0], ["N", "1b", 0, 0, 0.5]], "relaxed_in": "r²SCAN", "starting_structure": "a calculated one from the Alexandria database"}, "values": {"plasma_frequency_eV": 2.5, "rms_fermi_velocity_1e5_m_per_s": 4.08, "resistivity_times_mean_free_path_1e-16_ohm_m2": 33.5, "lowest_plasma_frequency_eV": 2.4, "highest_plasma_frequency_eV": 2.69, "resistivity_times_mean_free_path_along_best_axis_1e-16_ohm_m2": 29.7, "resistivity_times_mean_free_path_along_worst_axis_1e-16_ohm_m2": 35.8, "spin_polarisation_of_current_percent": -23}, "ground_state": {"method": "r²SCAN", "program": "dft", "energy_above_hull_meV_per_atom": 60, "magnetic_order": "ferromagnetic"}, "notes_on_the_results": {"notes": ["The plasma frequency is 2.40 eV in the ab plane and 2.69 along c, with a root mean square of 2.50.", "The resistivity times λ is 35.8 × 10⁻¹⁶ Ω m² in the ab plane and 29.7 along c, with a harmonic mean of 33.5.", "The mean plasma frequency is 1.55 eV for the majority spin and 1.96 eV for the minority spin, which add in squares. In these sums the two spins have 0.09 and 0.18 states per eV and atom, with root-mean-square velocities of 4.41 and 3.91 × 10⁵ m/s. With one relaxation time, the current's spin polarisation is 23%, in favour of the minority spin."]}, "run_times": {"this_property": ["r²SCAN single point with band energies (5 atoms, 882 k-points, bands at 90 k-points, spin-polarised): 20 s on 4 vCPUs (Intel Xeon).", "r²SCAN single point with band energies, 2 runs (5 atoms, 882 k-points, spin-polarised): 6 s (bands at 210 k-points) and 11 s (bands at 320 k-points) on 16 vCPUs (AMD EPYC).", "BoltzTraP2, band interpolation and Boltzmann transport, 2 runs (5 atoms, 9 bands): 5 s (90 irreducible k-points) and 6 s (210 irreducible k-points) on 4 vCPUs (AMD EPYC).", "Together these used 6.6 vCPU-minutes."]}}